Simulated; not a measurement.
{"formula": "Cu9Ga2Ge", "space_group": "P4/mmm", "property": "electric field gradients and quadrupole couplings", "method": {"name": "r²SCAN", "program": "dft", "known_error": "In our tests on 74 crystals, 83 quadrupole couplings of various elements lay typically 10% from the measured ones, and within 25% four times in five, though small ones can be far off."}, "notes": ["The gradients are for atoms at rest. Vzz is the tensor's principal value of largest size. A coupling is the size of eQVzz/h, for the isotope's tabulated quadrupole moment Q (Stone, IAEA, INDC(NDS)-0833, 2021). A site's number counts its element's sites in the structure's order."], "caution": "Some of these results are doubtful; see the notes after them.", "structure": {"cell": {"a": 3.66, "c": 10.939}, "sites": [["Cu", "1a", 0, 0, 0], ["Cu", "2e", 0, 0.5, 0.5], ["Cu", "2g", 0, 0, 0.3329], ["Cu", "4i", 0, 0.5, 0.1671], ["Ga", "2h", 0.5, 0.5, 0.334], ["Ge", "1c", 0.5, 0.5, 0]], "relaxed_in": "r²SCAN", "starting_structure": "a calculated one from the Alexandria database"}, "values": {"sites": {"Cu1": {"Vzz_1e21_V_per_m2": -2.56, "asymmetry": 0.0, "Vzz_axis": "along c", "isotope": "63Cu", "quadrupole_coupling_size_MHz": 13.6, "highest_NQR_line_MHz": 6.82}, "Cu2": {"Vzz_1e21_V_per_m2": -2.67, "asymmetry": 0.03, "Vzz_axis": "at right angles to c", "isotope": "63Cu", "quadrupole_coupling_size_MHz": 14.2, "highest_NQR_line_MHz": 7.1}, "Cu3": {"Vzz_1e21_V_per_m2": -2.93, "asymmetry": 0.0, "Vzz_axis": "along c", "isotope": "63Cu", "quadrupole_coupling_size_MHz": 15.6, "highest_NQR_line_MHz": 7.81}, "Cu4": {"Vzz_1e21_V_per_m2": -3.11, "asymmetry": 0.03, "Vzz_axis": "at right angles to c", "isotope": "63Cu", "quadrupole_coupling_size_MHz": 16.6, "highest_NQR_line_MHz": 8.28}, "Ga": {"Vzz_1e21_V_per_m2": -0.04}, "Ge": {"Vzz_1e21_V_per_m2": 0.82, "asymmetry": 0.0, "isotope": "73Ge", "quadrupole_coupling_size_MHz": 3.87, "highest_NQR_line_MHz": 0.646}}}, "ground_state": {"method": "r²SCAN", "program": "dft", "energy_above_hull_meV_per_atom": 22, "magnetic_order": "none"}, "notes_on_the_results": {"notes": ["By Löwdin's projections, Cu2's d orbitals hold 9.75 electrons, and dxy + dx²−y² − (dxz + dyz)/2 − dz² is −0.04, with z along the axis of Vzz; Cu3's d orbitals hold 9.75 electrons, and dxy + dx²−y² − (dxz + dyz)/2 − dz² is −0.04, with z along the axis of Vzz; Cu4's d orbitals hold 9.75 electrons, and dxy + dx²−y² − (dxz + dyz)/2 − dz² is −0.05, with z along the axis of Vzz. These counts move charge from anions to cations, so they compare only between sites with like neighbours, and to about 0.03 electron. A positive imbalance makes Vzz more positive, but uneven p orbitals, which aren't counted, often outweigh it.", "At Ga and Ge, a coarser mesh of k-points may change the gradient by up to a quarter, or by 0.04 × 10²¹ V/m² where it is small.", "At Ga the asymmetry comes out as 0.00, and 69Ga's coupling and highest NQR line as 0.147 and 0.073 MHz. Only Vzz is given as a value, and it shows only that the gradient is near zero, since in a metal so small a one may be mostly the k-mesh's noise."]}, "run_times": {"this_property": ["r²SCAN single point with electric field gradients (12 atoms, 1,152 k-points): 25 s on 16 vCPUs (AMD EPYC).", "r²SCAN single point with electric field gradients (12 atoms, 588 k-points): 31 s on 4 vCPUs (AMD EPYC).", "r²SCAN single point (12 atoms, 588 k-points): 40 s on 4 vCPUs (AMD EPYC).", "Together these used 11 vCPU-minutes."]}}